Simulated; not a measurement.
{"formula": "LuVO4", "space_group": "P4/nbm", "property": "effective masses", "method": {"name": "r²SCAN without spin–orbit coupling or phonons, as the bare bands' conductivity masses, averaged over each edge's carriers at 300 K", "program": "The DFT code and BoltzTraP2 26.3.1", "known_error": "We have no test on bands as narrow as its holes', whose masses depend strongly on the functional, and whose real carriers often hop as small polarons, while in our tests the electrons' masses of 12 semiconductors were 8% off HSE06's."}, "notes": ["A carrier's mass is the harmonic mean over directions.", "The distance to the next band is the least at one k-point, among the states within 0.1 eV of the edge.", "r²SCAN puts lutetium's filled 4f level too high, so it may form the valence top here or mix into it, where a real crystal's doesn't.", "The remaining notes are on the crystal's structure and ground state.", "In our tests on thirteen oxides of pentavalent V, the gap in r²SCAN was from 13% narrower than the measured one to 30% wider, and more often wider."], "structure": {"origin_choice": 2, "cell": {"a": 5.335, "c": 4.714}, "sites": [["Lu", "2a", 0.25, 0.25, 0], ["V", "2d", 0.75, 0.25, 0.5], ["O", "8m", 0.0767, 0.9233, 0.2587]], "relaxed_in": "r²SCAN", "starting_structure": "a calculated one from the Open Quantum Materials Database"}, "values": {"electron_mass_mₑ": 1.8, "electron_masses_by_direction_mₑ": {"in the ab plane": 2.2, "along c": 1.3}, "electron_density_of_states_mass_mₑ": 1.7, "effective_density_of_conduction_states_at_300_K_per_cm3": 5.7e+19, "conduction_bottom_at": "Γ", "distance_to_the_next_conduction_band_eV": 0.04, "hole_mass_mₑ": 3.9, "hole_masses_by_direction_mₑ": {"in the ab plane": 3.2, "along c": 6.4}, "hole_density_of_states_mass_mₑ": 7.7, "effective_density_of_valence_states_at_300_K_per_cm3": 5.4e+20, "valence_top_at": "Γ", "distance_to_the_next_valence_band_eV": 0.0}, "ground_state": {"method": "r²SCAN", "program": "dft", "energy_above_hull_meV_per_atom": 75, "magnetic_order": "none"}, "notes_on_the_results": {"notes": ["Two bands meet at the valence top, to within 5 meV.", "The remaining notes are on the crystal's structure and ground state.", "The crystal's relaxation began in space group P2/c with 12 atoms in the primitive cell, and ended within 0.03 Å of the higher symmetry of space group P4/nbm.", "The crystal lies 75 meV per atom above another structure of this formula, a measured one (COD 9013518) in space group I4_1/amd."]}, "run_times": {"this_property": ["r²SCAN single point with band energies, 5 runs (12 atoms, 72 k-points): from 8 s (bands at 126 k-points) to 12 s (bands at 320 k-points) on 16 vCPUs (AMD EPYC), summing to 48 s.", "BoltzTraP2, band interpolation and Boltzmann transport (12 atoms, 6 bands, 646 irreducible k-points): 9 s on 4 vCPUs (AMD EPYC).", "Together these used 13 vCPU-minutes."]}}